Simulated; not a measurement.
{"formula": "ZrMoSi", "space_group": "Pnma", "property": "plasma frequency and Fermi velocity", "method": {"name": "r²SCAN", "program": "The DFT code and BoltzTraP2 26.3.1", "known_error": "In our tests on 28 metals, its plasma frequencies missed the measured ones by 13% in the median and were mostly too high, most of all in the magnets Fe and FeSn, at 1.7 and 2.6 times the measured."}, "notes": ["BoltzTraP2 interpolated the bands from 1134 irreducible k-points. The sums over the Fermi surface are at 300 K, without spin–orbit coupling. The plasma frequency is Drude's, unscreened. All electrons are taken to have one mean free path λ, which isn't calculated. Correlations that make electrons heavier are left out."], "structure": {"cell": {"a": 6.979, "b": 3.526, "c": 8.219}, "sites": [["Zr", "4c", 0.0432, 0.25, 0.1679], ["Mo", "4c", 0.131, 0.25, 0.561], ["Si", "4c", 0.2569, 0.25, 0.8631]], "relaxed_in": "r²SCAN", "starting_structure": "a calculated one from the Materials Project"}, "values": {"plasma_frequency_eV": 2.96, "rms_fermi_velocity_1e5_m_per_s": 3.61, "resistivity_times_mean_free_path_1e-16_ohm_m2": 21.9, "lowest_plasma_frequency_eV": 2.55, "highest_plasma_frequency_eV": 3.28, "resistivity_times_mean_free_path_along_best_axis_1e-16_ohm_m2": 18.3, "resistivity_times_mean_free_path_along_worst_axis_1e-16_ohm_m2": 27.7}, "ground_state": {"method": "r²SCAN", "program": "dft", "energy_above_hull_meV_per_atom": 0, "magnetic_order": "none"}, "notes_on_the_results": {"notes": ["The plasma frequency is 3.28 eV along a, 3.01 along c and 2.55 along b, with a root mean square of 2.96.", "The resistivity times λ is 18.3 × 10⁻¹⁶ Ω m² along a, 21.5 along c and 27.7 along b, with a harmonic mean of 21.9."]}, "run_times": {"this_property": ["r²SCAN single point with band energies, 7 runs (12 atoms, 216 k-points): from 7 s (bands at 75 k-points) to 27 s (bands at 1,134 k-points) on 16 vCPUs, summing to 1.9 min.", "BoltzTraP2, band interpolation and Boltzmann transport, 4 runs (12 atoms, 7 bands): from 3 s (75 irreducible k-points) to 8 s (1,134 irreducible k-points) on 4 vCPUs (Intel Xeon), summing to 18 s.", "Together these used 32 vCPU-minutes."]}}